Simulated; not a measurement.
{"case": "P in place of Si at the interface of SiO₂ on Si(001), graded model", "method": "The results below are calculated by density functional theory, and not measured. Each follows the name of its functional. The learned potential PET-MAD relaxed 280 starting structures. From its lowest and displacements of the best, r²SCAN in our DFT code (PAW, 500 eV, Gaussian smearing of 0.1 eV) relaxed 30 to 0.02 eV/Å on a shifted 3×3 k-mesh, and gave the listed sites' values on 6×6. The slab has a dipole correction. Its two ends are held, at the distance that PET-MAD's relaxation or else the clean cell gave, unless r²SCAN's stress across it was over 0.3 GPa and so reset that. HSE06, also in our DFT code, ran on the whole cell at r²SCAN's structures. Its value is its difference from r²SCAN on 3×3, added to r²SCAN's. Taking that on 2×2 instead moves the energies and shifts that are given by up to 0.04 eV. For the lower density, only each region's lowest site, and any undistorted rival of a distorted one, were relaxed again by r²SCAN in a wider cell, with spin where they had it and values on 3×3. The meshes leave a change of under about 0.03 eV between the densities unresolved. A site has spin only where a moment is given, but HSE06 also allows it on the others that have no wide gap. Nothing has spin–orbit coupling.", "check_against_measurements": "This method failed its check against measurements: at Si/SiO₂, r²SCAN missed six segregation energies from silicon's interior by 0.46 eV (root mean square), binding all five donors and acceptors 0.4 to 0.5 eV too weakly, and HSE06 did no better. Four energies that involve the oxide's interior put the dopant 2.5 to 4.6 eV too high there, and five potential steps missed measured changes in the band offset, mostly at unknown densities of dopant, by 1.06 eV, against 0.64 eV for guessing no change. No measurement tested the offsets themselves, which site is lowest, or any interface but SiO₂ on Si and on SiC.", "numerical_checks": "In 13 cases at insulators, r²SCAN single points in VASP came within 0.06 eV of our DFT code's for one segregation energy each and any shift, and a finer k-mesh moved those by up to 0.03 eV. A longer search found one lower site for that energy, of N by 0.18 eV, and a form of Se in Si that only a dense sheet can take.", "limits": "This is one ordered interface at 0 K, with one dopant atom in each cell. It has no steps, dislocations, vacancies, clusters or second phases, which can dominate a real sample, and nothing tests whether so much of the dopant would dissolve.", "interface": "Calculated figures here are r²SCAN's, unless another method is named. The slab has 30 Å of Si(001), at r²SCAN's lattice constant (a = 5.444 Å), under 15 Å of SiO₂. The oxide is one small network of SiO₄ tetrahedra, of about 2.1 g/cm³ on average, which stands in for the glass but repeats with the cell. The middle of its widest cage is about 3.1 Å from the nearest atom. No bond dangles, and hydrogen closes both outer faces. The cell has four Si atoms that bond both to O and to the semiconductor, with which they are counted. They lie over 2.4 Å of height, and of them one has one O neighbour, two have two O neighbours and one has three O neighbours. One O atom bridges two of them. It is from 256 networks that were annealed by switching bonds under a model of springs. Of the denser ones with this bonding, the learned potential PET-MAD picked and annealed four of low energy, and r²SCAN's energies chose among those. A real interface has many local structures, and this is only one. It was relaxed in r²SCAN with its top free, and its outer atoms at both ends are held from then on. Two dozen coolings of 3 ps with PET-MAD, which began at 700 to 1900 K, all returned to it.", "definitions": "The segregation energy is that of the cell with P on the lowest site found at the interface, less that with it on the lowest found in one side's interior, both in place of Si. It is negative where the dopant prefers the interface, which reaches from about 4.2 Å under the boundary to 3.5 Å over it. The boundary is the height at which Si, below, meets SiO₂. The energies in sites count from that lowest site at the interface. Every cell is neutral and has one dopant, so in an interior too the dopants form a sheet. Its carriers can pass to the other side, 1 to 2 nm away, so that reference isn't a bulk crystal's at a set Fermi level. The shift, or potential step, is the rise that the dopant gives to the bands of SiO₂ against those of Si, from the electrostatic potential at each side's deep atoms. P was also tried in place of O or as an interstitial, with DFT only where the potential put that near the lowest. Sites that replace different atoms are compared at the chemical potentials that the crystals Si and SiO₂ set, which is the oxygen-poor limit, with silica or germania in the quartz form.", "warnings": ["Some of these results are doubtful; see the notes after them."], "dopant_density_in_1e14_per_cm2": 1.69, "segregation_energy_eV": {"from the interior of Si": {"r2SCAN": -0.16, "HSE06": -0.16}, "from the interior of SiO₂": {"r2SCAN": null, "HSE06": null}}, "potential_step_eV": {"r2SCAN": -0.58, "HSE06": -0.6}, "lowest_site_at_the_interface": {"relaxed_in": "r2SCAN", "place": "the second atomic layer of Si", "sort": "in place of Si", "height_over_the_boundary_A": -2.5, "neighbours": "4 Si at 2.30 to 2.38 Å", "replaces_atom": 6}, "partition_energy_eV": {"inside SiO₂ less inside Si": {"r2SCAN": null, "HSE06": null}}, "at_a_lower_density_in_r2SCAN": {"dopant_density_in_1e14_per_cm2": 0.84, "segregation_energy_eV": {"from the interior of Si": -0.22, "from the interior of SiO₂": null}, "potential_step_eV": -0.4, "neighbours_at_the_interface": "4 Si at 2.31 to 2.37 Å"}, "sites": [{"relaxed_in": "r2SCAN", "place": "the interior of Si", "sort": "in place of Si", "height_over_the_boundary_A": -14.7, "neighbours": "4 Si at 2.36 Å", "replaces_atom": 41, "counts_as_the_interface": false, "energy_eV": {"r2SCAN": 0.16, "HSE06": 0.16}}, {"relaxed_in": "r2SCAN", "place": "the sixth atomic layer of Si", "sort": "in place of Si", "height_over_the_boundary_A": -7.9, "neighbours": "4 Si at 2.35 to 2.38 Å", "replaces_atom": 22, "counts_as_the_interface": false, "energy_eV": {"r2SCAN": 0.2}, "raises_the_upper_ends_levels_against_the_lowers_by_eV": {"r2SCAN": -0.25}}, {"relaxed_in": "r2SCAN", "place": "the third atomic layer of Si", "sort": "in place of Si", "height_over_the_boundary_A": -4.0, "neighbours": "4 Si at 2.31 to 2.34 Å", "replaces_atom": 9, "counts_as_the_interface": true, "energy_eV": {"r2SCAN": 0.11}, "potential_step_eV": {"r2SCAN": -0.41}}, {"relaxed_in": "r2SCAN", "place": "the second atomic layer of Si", "sort": "in place of Si", "height_over_the_boundary_A": -2.5, "neighbours": "4 Si at 2.30 to 2.38 Å", "replaces_atom": 6, "counts_as_the_interface": true, "energy_eV": {"r2SCAN": 0.0, "HSE06": 0.0}, "potential_step_eV": {"r2SCAN": -0.58, "HSE06": -0.6}}, {"relaxed_in": "r2SCAN", "place": "the second atomic layer of Si", "sort": "in place of Si", "height_over_the_boundary_A": -2.5, "neighbours": "4 Si at 2.28 to 2.43 Å", "replaces_atom": 7, "counts_as_the_interface": true, "energy_eV": {"r2SCAN": 0.12}, "potential_step_eV": {"r2SCAN": -0.52}}, {"relaxed_in": "r2SCAN", "place": "the second atomic layer of Si", "sort": "in place of Si", "height_over_the_boundary_A": -2.5, "neighbours": "4 Si at 2.33 to 2.38 Å", "replaces_atom": 8, "counts_as_the_interface": true, "energy_eV": {"r2SCAN": 0.09, "HSE06": 0.09}, "potential_step_eV": {"r2SCAN": -0.53, "HSE06": -0.53}}, {"relaxed_in": "r2SCAN", "place": "the first atomic layer of Si", "sort": "in place of Si", "height_over_the_boundary_A": -1.4, "neighbours": "1 O at 1.63 Å and 3 Si at 2.30 to 2.33 Å", "replaces_atom": 100, "counts_as_the_interface": true, "energy_eV": {"r2SCAN": 1.34}, "potential_step_eV": {"r2SCAN": -0.72}}, {"relaxed_in": "r2SCAN", "place": "the interior of SiO₂", "sort": "in place of Si", "height_over_the_boundary_A": 6.3, "neighbours": "4 O at 1.59 to 1.72 Å", "replaces_atom": 3, "largest_move_of_another_atom_A": 0.8, "moment_muB": {"r2SCAN": 1.0}, "counts_as_the_interface": false, "energy_eV": {"r2SCAN": 4.79, "HSE06": 4.64}}, {"relaxed_in": "r2SCAN", "place": "the interior of SiO₂", "sort": "in place of Si", "height_over_the_boundary_A": 6.4, "neighbours": "4 O at 1.53 to 1.55 Å", "replaces_atom": 3, "counts_as_the_interface": false, "energy_eV": {"r2SCAN": 5.33}, "raises_the_upper_ends_levels_against_the_lowers_by_eV": {"r2SCAN": -2.77}}, {"relaxed_in": "r2SCAN", "place": "the interior of SiO₂", "sort": "in place of O", "height_over_the_boundary_A": 6.5, "neighbours": "2 Si at 2.20 to 2.23 Å", "replaces_atom": 129, "moved_off_that_site_A": 1.0, "moment_muB": {"r2SCAN": 1.0}, "counts_as_the_interface": false, "energy_eV": {"r2SCAN": 1.31}}, {"relaxed_in": "r2SCAN", "place": "the interior of SiO₂", "sort": "in place of O", "height_over_the_boundary_A": 8.5, "neighbours": "2 Si at 2.21 to 2.22 Å", "replaces_atom": 128, "moved_off_that_site_A": 1.0, "moment_muB": {"r2SCAN": 1.0}, "counts_as_the_interface": false, "energy_eV": {"r2SCAN": 1.39}}], "change_in_an_electrons_potential_energy": {"about": "In r²SCAN, with the dopant on that lowest site: the median over the other atoms in slices of 4 Å, against the deep atoms of Si.", "height_over_the_boundary_A": [-29, -26, -22, -17, -13, -10, -7, -2, 2, 6, 10, 14], "eV": [0.01, 0.01, 0.0, -0.02, -0.06, -0.13, -0.27, -0.51, -0.57, -0.57, -0.58, -0.58]}, "why_null": ["For r²SCAN's segregation energy from SiO₂, HSE06's segregation energy from SiO₂, r²SCAN's partition energy, HSE06's partition energy and the lower density's energy from SiO₂: such values for the interior of SiO₂ missed measurements by 2.5 eV or more, so the calculated energies in the oxide are given only in sites."], "structures": {"about": "Cartesian positions in Å, both relaxed in r²SCAN. The doped one has the lowest site at the interface, and began from PET-MAD's relaxed structure. Atoms count from 1.", "cell": [[7.6995, 0.0, 0.0], [0.0, 7.6995, 0.0], [0.0, 0.0, 59.8779]], "boundary_z": 37.13, "held_atoms": [81, 82, 83, 84, 85, 86, 87, 88, 89, 90, 91, 92, 93, 94, 95, 96, 101, 103, 118, 119, 120, 121, 125, 127, 134, 141, 150, 156, 159], "clean": ["Si 2.568 6.388 47.371", "Si 4.030 1.431 51.737", "Si 6.597 5.967 43.542", "Si 6.561 5.600 51.780", "Si 5.787 2.005 34.659", "Si 5.857 5.680 34.618", "Si 1.823 2.038 34.635", "Si 1.973 5.717 34.680", "Si 5.777 3.834 33.173", "Si 5.808 0.004 33.382", "Si 1.896 0.014 33.392", "Si 1.933 3.883 33.189", "Si 3.851 3.862 31.847", "Si 3.850 0.024 32.026", "Si 0.005 7.698 31.972", "Si 0.009 3.863 31.849", "Si 3.856 1.898 30.569", "Si 3.845 5.834 30.579", "Si 0.018 1.902 30.561", "Si 7.693 5.812 30.549", "Si 5.783 1.913 29.209", "Si 5.764 5.813 29.202", "Si 1.937 1.907 29.198", "Si 1.928 5.809 29.204", "Si 5.772 3.861 27.868", "Si 5.777 0.014 27.820", "Si 1.929 0.007 27.816", "Si 1.933 3.859 27.865", "Si 3.853 3.858 26.494", "Si 3.854 0.010 26.463", "Si 0.002 0.010 26.465", "Si 0.002 3.861 26.503", "Si 3.851 1.941 25.117", "Si 3.854 5.776 25.119", "Si 0.001 1.944 25.123", "Si 0.002 5.775 25.122", "Si 5.777 1.939 23.759", "Si 5.778 5.777 23.758", "Si 1.925 1.939 23.759", "Si 1.927 5.778 23.760", "Si 5.777 3.857 22.392", "Si 5.778 0.008 22.403", "Si 1.926 0.008 22.404", "Si 1.927 3.858 22.393", "Si 3.852 3.857 21.034", "Si 3.852 0.007 21.042", "Si 0.002 0.007 21.040", "Si 0.002 3.857 21.033", "Si 3.852 1.929 19.677", "Si 3.851 5.783 19.677", "Si 0.002 1.930 19.676", "Si 0.002 5.783 19.676", "Si 5.776 1.929 18.315", "Si 5.776 5.781 18.315", "Si 1.927 1.929 18.315", "Si 1.927 5.781 18.315", "Si 5.776 3.855 16.956", "Si 5.776 0.005 16.953", "Si 1.927 0.005 16.953", "Si 1.927 3.855 16.956", "Si 3.851 3.854 15.594", "Si 3.851 0.004 15.593", "Si 0.001 0.004 15.593", "Si 0.001 3.854 15.595", "Si 3.851 1.929 14.233", "Si 3.851 5.778 14.233", "Si 0.001 1.929 14.233", "Si 0.001 5.778 14.233", "Si 5.776 1.928 12.872", "Si 5.776 5.777 12.872", "Si 1.926 1.928 12.872", "Si 1.926 5.777 12.872", "Si 5.775 3.852 11.512", "Si 5.775 0.002 11.512", "Si 1.926 0.002 11.512", "Si 1.926 3.852 11.512", "Si 3.850 3.850 10.153", "Si 3.850 0.000 10.153", "Si 0.001 0.000 10.153", "Si 0.001 3.850 10.153", "Si 3.850 1.925 8.796", "Si 3.850 5.775 8.796", "Si 0.000 1.925 8.796", "Si 0.000 5.775 8.796", "Si 5.775 1.925 7.435", "Si 5.775 5.775 7.435", "Si 1.925 1.925 7.435", "Si 1.925 5.775 7.435", "H 5.775 0.771 6.500", "H 5.775 3.079 6.500", "H 5.775 6.929 6.500", "H 5.775 4.621 6.500", "H 1.925 3.079 6.500", "H 1.925 0.771 6.500", "H 1.925 4.621 6.500", "H 1.925 6.929 6.500", "Si 0.177 2.586 46.601", "Si 3.782 2.265 35.870", "Si 1.968 2.787 40.351", "Si 0.054 5.089 35.896", "Si 3.562 6.149 51.914", "Si 5.222 1.011 42.719", "Si 6.892 2.528 52.227", "Si 1.234 5.495 49.870", "Si 0.532 6.769 38.531", "Si 7.414 2.028 38.225", "Si 2.135 0.528 42.471", "Si 7.648 2.681 35.967", "Si 1.035 5.633 41.309", "Si 4.875 1.760 39.806", "Si 5.565 3.366 44.715", "Si 3.322 1.233 48.821", "Si 3.211 3.492 46.707", "Si 3.588 7.570 38.010", "Si 0.654 2.492 49.526", "Si 0.760 7.583 45.197", "Si 3.961 5.340 35.943", "H 6.819 6.610 52.815", "H 3.142 5.327 53.054", "H 0.042 1.942 53.266", "H 2.922 2.355 52.011", "O 1.807 4.256 40.994", "O 3.630 0.902 42.907", "O 3.693 2.490 47.881", "O 3.697 7.689 52.402", "O 5.963 2.483 38.836", "O 7.405 2.079 50.753", "O 7.341 6.458 44.896", "O 5.580 4.763 43.894", "O 7.361 0.404 38.304", "O 3.516 2.643 39.888", "O 1.212 0.543 43.791", "O 2.082 7.198 38.421", "O 7.496 5.895 50.487", "O 1.323 6.080 48.367", "O 2.015 6.887 45.939", "O 6.767 3.418 45.792", "O 3.627 1.186 37.077", "O 0.258 6.149 39.990", "O 1.409 3.886 49.855", "O 2.456 6.091 50.737", "O 4.260 1.256 50.134", "O 0.161 1.038 46.144", "O 1.773 1.347 49.299", "O 3.419 5.029 47.173", "O 0.106 5.670 37.434", "O 1.650 3.222 46.357", "O 7.663 5.383 42.481", "O 4.461 0.262 39.309", "O 5.377 2.005 52.412", "O 2.099 6.760 41.785", "O 1.592 1.641 41.432", "O 5.844 7.239 42.902", "O 5.568 1.587 41.251", "O 5.809 2.067 43.785", "O 6.939 4.140 52.375", "O 3.506 7.542 48.014", "O 4.115 3.218 45.406", "O 4.997 5.633 51.344", "O 0.955 2.624 39.094", "O 4.197 6.286 37.255", "O 3.854 3.791 36.489", "O 7.491 2.657 48.172"], "doped": ["Si 2.567 6.384 47.369", "Si 4.030 1.431 51.736", "Si 6.598 5.959 43.525", "Si 6.561 5.600 51.780", "Si 5.787 1.983 34.712", "P 5.867 5.646 34.607", "Si 1.834 2.083 34.658", "Si 1.974 5.747 34.650", "Si 5.783 3.811 33.203", "Si 5.820 -0.008 33.397", "Si 1.905 0.059 33.418", "Si 1.929 3.901 33.197", "Si 3.854 3.875 31.877", "Si 3.853 0.017 32.057", "Si 0.021 7.694 31.992", "Si 0.009 3.887 31.875", "Si 3.881 1.904 30.611", "Si 3.852 5.836 30.599", "Si 0.004 1.909 30.598", "Si 7.695 5.823 30.562", "Si 5.788 1.918 29.230", "Si 5.767 5.820 29.221", "Si 1.942 1.913 29.251", "Si 1.934 5.807 29.228", "Si 5.776 3.865 27.889", "Si 5.780 0.020 27.842", "Si 1.933 0.016 27.855", "Si 1.939 3.856 27.896", "Si 3.855 3.859 26.517", "Si 3.853 0.016 26.490", "Si 0.009 0.014 26.493", "Si 0.009 3.861 26.528", "Si 3.853 1.943 25.139", "Si 3.855 5.780 25.146", "Si 0.006 1.945 25.146", "Si 0.009 5.778 25.149", "Si 5.781 1.939 23.782", "Si 5.782 5.780 23.785", "Si 1.928 1.941 23.779", "Si 1.931 5.780 23.782", "Si 5.780 3.860 22.416", "Si 5.781 0.009 22.424", "Si 1.929 0.010 22.423", "Si 1.929 3.860 22.413", "Si 3.855 3.858 21.054", "Si 3.855 0.008 21.060", "Si 0.004 0.008 21.059", "Si 0.004 3.859 21.053", "Si 3.854 1.931 19.694", "Si 3.854 5.784 19.694", "Si 0.004 1.931 19.694", "Si 0.003 5.784 19.693", "Si 5.778 1.930 18.331", "Si 5.778 5.782 18.330", "Si 1.929 1.930 18.331", "Si 1.929 5.782 18.331", "Si 5.777 3.856 16.969", "Si 5.777 0.006 16.967", "Si 1.928 0.006 16.967", "Si 1.928 3.856 16.969", "Si 3.852 3.854 15.606", "Si 3.852 0.005 15.604", "Si 0.003 0.005 15.605", "Si 0.003 3.854 15.606", "Si 3.852 1.929 14.242", "Si 3.852 5.779 14.242", "Si 0.002 1.929 14.242", "Si 0.002 5.778 14.243", "Si 5.776 1.928 12.880", "Si 5.776 5.777 12.880", "Si 1.927 1.928 12.880", "Si 1.927 5.777 12.880", "Si 5.776 3.852 11.518", "Si 5.776 0.002 11.518", "Si 1.926 0.002 11.518", "Si 1.926 3.852 11.518", "Si 3.851 3.850 10.157", "Si 3.851 0.001 10.157", "Si 0.001 0.001 10.157", "Si 0.001 3.850 10.156", "Si 3.850 1.925 8.797", "Si 3.850 5.775 8.797", "Si 0.000 1.925 8.797", "Si 0.000 5.775 8.797", "Si 5.775 1.925 7.436", "Si 5.775 5.775 7.436", "Si 1.925 1.925 7.436", "Si 1.925 5.775 7.436", "H 5.775 0.771 6.501", "H 5.775 3.079 6.501", "H 5.775 6.929 6.501", "H 5.775 4.621 6.501", "H 1.925 3.079 6.501", "H 1.925 0.771 6.501", "H 1.925 4.621 6.501", "H 1.925 6.929 6.501", "Si 0.180 2.572 46.598", "Si 3.786 2.324 35.876", "Si 1.985 2.815 40.367", "Si 0.065 5.083 35.850", "Si 3.562 6.149 51.914", "Si 5.213 1.002 42.719", "Si 6.892 2.528 52.227", "Si 1.234 5.494 49.870", "Si 0.549 6.773 38.477", "Si 7.436 2.070 38.245", "Si 2.124 0.549 42.466", "Si 7.653 2.700 35.978", "Si 1.049 5.646 41.281", "Si 4.881 1.751 39.803", "Si 5.572 3.355 44.710", "Si 3.324 1.228 48.820", "Si 3.213 3.484 46.703", "Si 3.605 7.615 37.954", "Si 0.656 2.489 49.526", "Si 0.760 7.575 45.190", "Si 3.965 5.408 35.874", "H 6.819 6.610 52.815", "H 3.142 5.327 53.054", "H 0.042 1.942 53.266", "H 2.922 2.355 52.011", "O 1.855 4.277 41.030", "O 3.619 0.918 42.906", "O 3.698 2.483 47.877", "O 3.697 7.689 52.402", "O 5.972 2.492 38.850", "O 7.405 2.079 50.753", "O 7.353 6.440 44.877", "O 5.598 4.742 43.876", "O 7.430 0.450 38.358", "O 3.528 2.641 39.907", "O 1.204 0.546 43.788", "O 2.119 7.113 38.306", "O 7.496 5.895 50.487", "O 1.321 6.078 48.366", "O 2.017 6.884 45.934", "O 6.772 3.407 45.789", "O 3.586 1.305 37.135", "O 0.307 6.100 39.918", "O 1.409 3.885 49.855", "O 2.456 6.091 50.737", "O 4.263 1.253 50.133", "O 0.155 1.023 46.144", "O 1.776 1.346 49.301", "O 3.414 5.022 47.171", "O 0.004 5.764 37.340", "O 1.655 3.204 46.350", "O 7.652 5.411 42.434", "O 4.458 0.260 39.282", "O 5.377 2.005 52.412", "O 2.088 6.795 41.754", "O 1.579 1.668 41.436", "O 5.814 7.225 42.914", "O 5.571 1.556 41.247", "O 5.811 2.052 43.785", "O 6.939 4.140 52.375", "O 3.506 7.536 48.014", "O 4.121 3.218 45.401", "O 4.997 5.633 51.344", "O 0.967 2.698 39.108", "O 4.295 6.426 37.105", "O 3.937 3.875 36.448", "O 7.495 2.650 48.169"]}, "notes_on_the_results": {"warnings": ["The doped cell has a partly filled band. So its step includes the band bending in Si by any carriers that balance the dopant's charge, and isn't a change in the band offset."]}, "run_times": ["r²SCAN relaxation in our DFT code, 38 runs (163 to 326 atoms): 84 to 1,335 s each on 16 vCPUs (AMD EPYC).", "search of the dopant's sites with the learned potential PET-MAD (163 atoms): 875 s on 16 vCPUs (AMD EPYC).", "r²SCAN single point in our DFT code, 29 runs (2 to 326 atoms): 4 to 410 s each on 16 vCPUs (AMD EPYC).", "r²SCAN single point in our DFT code, 5 runs (163 to 326 atoms): 282 to 378 s each on 32 vCPUs (AMD EPYC).", "HSE06 single point in our DFT code, 3 runs (163 atoms): 118 to 341 s each on 32 vCPUs (AMD EPYC).", "run in our DFT code that needed a larger machine, 2 runs (163 atoms): 365 to 413 s each on 32 vCPUs (AMD EPYC).", "HSE06 single point in our DFT code, 2 runs (163 atoms): 513 to 895 s each on 60 vCPUs (AMD EPYC, Intel Xeon).", "HSE06 single point in our DFT code, 5 runs (163 atoms): 116 to 281 s each on 16 vCPUs (AMD EPYC).", "r²SCAN relaxation in our DFT code (326 atoms): 796 s on 32 vCPUs (AMD EPYC).", "r²SCAN band edges of a bulk crystal in our DFT code, 2 runs (2 atoms): 4 to 5 s each on 16 vCPUs (AMD EPYC).", "HSE06 band edges of a bulk crystal in our DFT code (2 atoms): 6 s on 16 vCPUs (AMD EPYC)."]}